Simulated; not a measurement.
{"formula": "AuCrSnS3", "space_group": "Cmcm", "property": "electronic permittivity and Born charges", "method": {"name": "HSE06 perturbation theory, with the ions held, on the structure from r²SCAN, in its magnetic order", "program": "dft", "known_error": "In our tests of HSE06 on 15 magnetic insulators, beside four in which it gave no value or didn't finish, the electronic permittivity was typically 6% from the measured one, and no crystal's mean error was much over 10%, except in two compounds of Eu, whose values were 20 and 51% too high."}, "notes": ["The indices and the reflectance, at normal incidence, hold well below the gap and above the vibrations, and the polarisability is by Clausius and Mossotti's relation. A single permittivity is a mean over directions, and the single index and the reflectance follow from the mean electronic permittivity. The principal indices are listed lowest first, and the birefringence is their spread.", "Tensors have x along a and y in the plane of a and b, and a Born tensor is that of the atom at its site's listed position, with a row for each direction of the field. An element's sites are numbered in the structure's order.", "The structure's stability wasn't tested in HSE06.", "The values leave out spin–orbit coupling.", "The remaining notes are on the crystal's structure and ground state.", "r²SCAN can choose the wrong magnetic order, or give one to a crystal that really has none."], "caution": "Some of these results are doubtful; see the notes after them.", "values": {"electronic_permittivity": 12.1, "refractive_index": 3.48, "principal_refractive_indices": [3.376, 3.512, 3.548], "birefringence": 0.172, "reflectance_below_the_gap": 0.306, "electronic_polarisability_Å3_per_formula_unit": 23.4, "electronic_permittivity_tensor": [[12.6, 0, 0], [0, 12.3, 0], [0, 0, 11.4]], "born_charges_e": [{"site": "Au", "mean": 1.18, "tensor": [[0.94, 0, 0], [0, 1.16, 0], [0, 0, 1.44]]}, {"site": "Cr", "mean": 2.84, "tensor": [[3.54, 0, 0], [0, 2.65, 1.77], [0, 0.57, 2.33]]}, {"site": "Sn", "mean": 3.37, "tensor": [[2.65, 0, 0], [0, 3.23, 0], [0, 0, 4.23]]}, {"site": "S1", "mean": -2.85, "tensor": [[-2.63, 0, 0], [0, -2.64, 0], [0, 0, -3.3]]}, {"site": "S2", "mean": -2.27, "tensor": [[-2.25, 0, 0], [0, -2.2, -0.31], [0, -0.22, -2.35]]}]}, "structure": {"cell": {"a": 3.634, "b": 14.155, "c": 9.679}, "sites": [["Au", "4c", 0, 0.3336, 0.25], ["Cr", "4a", 0, 0, 0], ["Sn", "4c", 0, 0.6766, 0.25], ["S", "4c", 0, 0.043, 0.25], ["S", "8f", 0, 0.3865, 0.02]], "relaxed_in": "r²SCAN", "starting_structure": "a calculated one from the Open Quantum Materials Database"}, "ground_state": {"method": "r²SCAN", "program": "dft", "energy_above_hull_meV_per_atom": 78, "magnetic_order": "antiferromagnetic"}, "notes_on_the_results": {"notes": ["Those differ slightly, which adds to the error of any difference between the runs, and can by itself fail a check.", "The field's first k-mesh was too coarse, so HSE06's response is from a finer one.", "Where the gap without exact exchange is narrow or closed, as it is here, HSE06's electronic permittivity can be far off.", "The remaining notes are on the crystal's structure and ground state.", "Without a U, the gap in r²SCAN of a compound with moments on an open d shell can be several times too narrow."]}, "run_times": {"this_property": ["HSE06 single point (24 atoms, 20 k-points, spin-polarised): 97 s on 16 vCPUs (Intel Xeon).", "HSE06 DFPT permittivity and Born charges with their ground state (24 atoms, 20 k-points, spin-polarised): 81 min on 32 vCPUs (Intel Xeon).", "PBEsol+U single point, 12 runs (24 atoms, spin-polarised): from 13 s (12 k-points, light settings) to 58 s (20 k-points) on 4 vCPUs (Intel Xeon), summing to 6.5 min.", "PBEsol+U single point (24 atoms, 84 k-points, spin-polarised): 16 s on 16 vCPUs (Intel Xeon).", "PBEsol+U search for the lowest filling of the orbitals, 2 runs (24 atoms, 6 k-points, spin-polarised, light settings): 18 to 23 s each on 4 vCPUs (Intel Xeon).", "PBEsol+U single point with band energies, 3 runs (24 atoms, 84 k-points, spin-polarised): from 32 s (bands at 17 k-points) to 57 s (bands at 76 k-points) on 16 vCPUs (Intel Xeon), summing to 2.2 min.", "HSE06 DFPT permittivity and Born charges with their ground state (24 atoms, 72 k-points, further k-points of its own for the field's response, spin-polarised): 1.9 h on 32 vCPUs (Intel Xeon).", "Together these used 105 vCPU-hours."]}}